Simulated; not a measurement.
{"series": "Loss of NMe2 from MH(NMe2)3 as a radical, in the gas", "what_changes": "the central atom, M", "about": "These values are gathered from the members' own records, and the series may have further members that aren't given here. A pair of members is compared in the methods that have both. The methods disagree on it if two put it in opposite orders, each by more than any stated margin, and it's otherwise too close to tell if one is within that margin. Signs are counted likewise. A percentage is null where the mean size is within the margin. Agreement between methods doesn't show that they're right.", "quantities": [{"quantity": "the reaction's enthalpy at 298 K, in kJ/mol", "methods_and_checks": [{"for": ["TiH(NMe2)3", "ZrH(NMe2)3", "HfH(NMe2)3"], "about": "Single points, in Gaussian bases, on PBE0-D3(BJ) structures, with shared vibrational and spin–orbit terms. CCSD(T) is in a triple-zeta basis, with MP2's correction to quadruple zeta. A member may never have been made. The check that follows covers only the members that are marked as within it. On 30 measured transition metals' bond enthalpies (nearly all to F, Cl or methyl, and none of them to Zr or Hf), ωB97M-V is off by a mean of 18 kJ/mol (4.8%), and passes the marks that were set beforehand."}, {"for": ["SiH(NMe2)3", "GeH(NMe2)3", "SnH(NMe2)3"], "about": "Single points, in Gaussian bases, on PBE0-D3(BJ) structures, with shared vibrational and spin–orbit terms. CCSD(T) is in a triple-zeta basis, with MP2's correction to quadruple zeta. A member may never have been made. The check that follows covers only the members that are marked as within it. On 36 measured main-group bond enthalpies (nearly all to H, halogens or alkyls, and none of them to Ga or In), ωB97M-V is off by a mean of 10 kJ/mol (3.1%), and passes the marks that were set beforehand."}], "members": [{"member": "TiH(NMe2)3", "note": "ωB97M-V's reaction energy is 36 kJ/mol below CCSD(T)'s 378 (both electronic), so the main value is unsure.", "ωB97M-V": 329.3, "PBE0-D3(BJ)": 326.4, "r²SCAN-D4": 337.3, "ωB97M(2)": 356.9, "CCSD(T)": 365.4}, {"member": "ZrH(NMe2)3", "ωB97M-V": 384.3, "PBE0-D3(BJ)": 366.6, "r²SCAN-D4": 357.0, "ωB97M(2)": 390.7, "CCSD(T)": 392.1}, {"member": "HfH(NMe2)3", "ωB97M-V": 413.6, "PBE0-D3(BJ)": 393.3, "r²SCAN-D4": 384.0, "ωB97M(2)": 421.8, "CCSD(T)": 420.7}, {"member": "SiH(NMe2)3", "ωB97M-V": 410.5, "PBE0-D3(BJ)": 381.2, "r²SCAN-D4": 365.3, "ωB97M(2)": 411.7, "CCSD(T)": 408.0}, {"member": "GeH(NMe2)3", "ωB97M-V": 305.2, "PBE0-D3(BJ)": 287.6, "r²SCAN-D4": 265.7, "ωB97M(2)": 316.3, "CCSD(T)": 317.2}, {"member": "SnH(NMe2)3", "ωB97M-V": 247.6, "PBE0-D3(BJ)": 225.4, "r²SCAN-D4": 200.3, "ωB97M(2)": 255.9, "CCSD(T)": 254.6}], "agreement": {"margin": 4.0, "all methods": {"on_each_member's_sign": {"agree": 6, "disagree": 0}, "on_each_pair's_order": {"agree": 14, "disagree": 0, "too_close_to_tell": 1}}, "PBE0-D3(BJ) against ωB97M-V": {"on_each_member's_sign": {"agree": 6, "disagree": 0}, "on_each_pair's_order": {"agree": 14, "disagree": 0, "too_close_to_tell": 1}, "mean_difference": -18.3, "mean_absolute_difference_as_percent_of_the_mean_size": 5.3, "mean_absolute_difference_in_changes_between_members_as_percent_of_their_mean_size": 12.4}, "r²SCAN-D4 against ωB97M-V": {"on_each_member's_sign": {"agree": 6, "disagree": 0}, "on_each_pair's_order": {"agree": 14, "disagree": 0, "too_close_to_tell": 1}, "mean_difference": -30.2, "mean_absolute_difference_as_percent_of_the_mean_size": 9.4, "mean_absolute_difference_in_changes_between_members_as_percent_of_their_mean_size": 28.3}, "ωB97M(2) against ωB97M-V": {"on_each_member's_sign": {"agree": 6, "disagree": 0}, "on_each_pair's_order": {"agree": 14, "disagree": 0, "too_close_to_tell": 1}, "mean_difference": 10.5, "mean_absolute_difference_as_percent_of_the_mean_size": 3.0, "mean_absolute_difference_in_changes_between_members_as_percent_of_their_mean_size": 12.2}, "CCSD(T) against ωB97M-V": {"on_each_member's_sign": {"agree": 6, "disagree": 0}, "on_each_pair's_order": {"agree": 14, "disagree": 0, "too_close_to_tell": 1}, "mean_difference": 11.2, "mean_absolute_difference_as_percent_of_the_mean_size": 3.5, "mean_absolute_difference_in_changes_between_members_as_percent_of_their_mean_size": 17.4}}}, {"quantity": "the length of the bond that breaks, in Å", "methods_and_checks": ["Relaxed in PBE0-D3(BJ), in the DFT code. On 33 measured gas-phase bond lengths, PBE0-D3(BJ) is off by a mean of 0.009 Å (0.5%), and passes the marks that were set beforehand."], "members": [{"member": "TiH(NMe2)3", "PBE0-D3(BJ)": 1.88}, {"member": "ZrH(NMe2)3", "PBE0-D3(BJ)": 2.029}, {"member": "HfH(NMe2)3", "PBE0-D3(BJ)": 2.016}, {"member": "SiH(NMe2)3", "PBE0-D3(BJ)": 1.72}, {"member": "GeH(NMe2)3", "PBE0-D3(BJ)": 1.831}, {"member": "SnH(NMe2)3", "PBE0-D3(BJ)": 2.024}]}]}